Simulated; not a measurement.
{"formula": "BeZnSi2As4", "space_group": "I-4", "property": "point defect", "of": {"defect": "P on Si's site", "site": ["Si", "2d", 0, 0.5, 0.75]}, "method": {"name": "HSE06 supercell at one k-point, with the atoms held where r²SCAN left them after a search in PBEsol, and corrected for its size", "program": "VASP 6.6.1, with our DFT code for the band gap and the permittivities, and pydefect 0.10.1 for the correction", "known_error": "Twenty donors' levels were 0.13 eV from measured ones on average, but the eight deeper than 0.1 eV were 0.3 off and the worst 1.2."}, "notes": ["Only the nearest neighbours are listed, so longer bonds may be left out.", "The remaining notes are on the crystal's structure and ground state.", "The gap in r²SCAN is typically 20 to 30% too narrow, by our tests."], "caution": "Some of these results are doubtful; see the notes after them.", "structure": {"cell": {"a": 5.464, "c": 10.814}, "sites": [["Be", "2a", 0, 0, 0], ["Zn", "2c", 0, 0.5, 0.25], ["Si", "2b", 0, 0, 0.5], ["Si", "2d", 0, 0.5, 0.75], ["As", "8g", 0.2374, 0.248, 0.8802]], "relaxed_in": "r²SCAN", "starting_structure": "a calculated one from the Open Quantum Materials Database"}, "values": {"host_band_gap_eV": 1.76, "stable_charges": [1, 0, -1], "transition_levels": [{"charges": "+1/0", "above_valence_band_eV": 1.49, "below_conduction_band_eV": 0.27}, {"charges": "0/-1", "above_valence_band_eV": 1.76, "below_conduction_band_eV": 0.0}]}, "ground_state": {"method": "r²SCAN", "program": "our DFT code", "energy_above_hull_meV_per_atom": 10, "magnetic_order": "none"}, "notes_on_the_results": {"notes": ["Charges from +1 to −1 were calculated, in a supercell of 48 atoms whose images lie 10.2 Å apart. There, at one mean-value k-point, away from Γ, VASP relaxed ten defect structures with PBEsol, and then, with r²SCAN, the best at each charge that the defect held. A relaxation stops, often at its first step in the second functional, once it is predicted to gain under 4 meV more in the first or 8 meV in the second, and that gain is counted. One that runs out of steps may have up to 50 meV left. The size correction (after Kumagai and Oba) uses a static permittivity of 11.5 to 11.7 by axis. Of two sites it is on the one that is lowest at a charge of +1, by 0.17 eV in PBEsol. Its other charges were started only there, and on another site its levels may differ.", "VASP then ran HSE06 on three of the defect's structures and on the perfect cell, with the atoms held. Those are the states that were stable in r²SCAN or might become so, and the hybrid hasn't tested any other charge. The valence-band top is the perfect cell's highest level, moved by r²SCAN's step from its k-point to the true top, and the gap of 1.8 eV is HSE06's by our DFT code.", "As the Fermi level rises through the gap, the defect's charge goes from +1 to 0, then −1. (+1/0) lies 1.49 eV above the valence-band top and 0.27 eV below the conduction-band bottom. (0/−1) lies 1.76 eV above the valence-band top and 0.00 eV below the conduction-band bottom.", "Counting from the valence-band top, the study from r²SCAN's energies, in the same gap, has (+1/0) at 1.35 eV; (0/−1) at 1.68 eV.", "At a charge of +1, it has 4 As at 2.35 Å, where Si had 4 As at 2.36 Å. At a charge of 0, with one unpaired electron and 62% of the atoms' spin on two As and one P, it has 4 As at 2.38 to 2.44 Å, where Si had 4 As at 2.36 Å. At a charge of −1, it has 4 As at 2.38 to 2.51 Å, where Si had 4 As at 2.36 Å.", "The level (0/−1) lies so near the conduction-band bottom that the charge −1 may not be stable."]}, "run_times": {"this_property": ["Our DFT code, r²SCAN single point (8 atoms, 75 k-points): 8 s on 4 vCPUs (AMD EPYC).", "Our DFT code, HSE06 single point with band energies (8 atoms, 5×5×5 k-mesh, bands at 4 k-points): 80 s on 16 vCPUs (AMD EPYC).", "Our DFT code, r²SCAN single point with band energies (8 atoms, 128 k-points, bands at 4 k-points): 11 s on 4 vCPUs (AMD EPYC).", "Our DFT code, r²SCAN DFPT Γ-point phonons, permittivity and Born charges with their ground state (8 atoms, 128 k-points, 432-point k-mesh for the density and further k-points of its own for the field's response): 55 s on 16 vCPUs (AMD EPYC).", "pydefect, finite-size charge corrections, 11 runs: 2 to 3 s each on 4 vCPUs (AMD EPYC), summing to 28 s.", "Its runs, timed or not, include those on the perfect crystal, and the semilocal search for the defect's structures."]}}